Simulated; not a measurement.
{"formula": "KHF2", "space_group": "I4/mcm", "property": "the optical frequencies, with the atoms that move in each", "method": {"name": "lattice dynamics at Γ, starting from the crystal as relaxed in MS2", "program": "VASP 6.6.1", "run_in": "MS2", "as_run": ["VASP calculated the vibrations at Γ from displacements in MS2, for the relaxed crystal."], "in_general": "The harmonic frequencies at the zone centre of the primitive cell are calculated in the ground state's own method and magnetic order, for a metal or an insulator. They leave out the longitudinal shift, anharmonicity and the rest of the zone, so they can't show that a crystal is stable. Against 15 or more crystals' measurements, r²SCAN's and HSE06's highest frequency was typically 2 or 3% off, more if soft. Our DFT code gives the force constants, or VASP the forces on displaced atoms, from which our own scripts take them. The scripts impose the crystal's symmetry and the acoustic sum rule, and find the modes."}, "notes": ["VASP calculated the vibrations at Γ from displacements in MS2, for the relaxed crystal."], "structure": {"cell": {"a": 5.635, "c": 6.782}, "sites": [["K", "4a", 0, 0, 0.25], ["H", "4d", 0, 0.5, 0], ["F", "8h", 0.1435, 0.6435, 0]], "relaxed_in": "MS2", "starting_structure": "a measured one from the Crystallography Open Database"}, "values": {"lowest_optical_vibration_at_Γ_in_cm⁻¹": 104, "highest_vibration_at_Γ_without_the_longitudinal_shift_in_cm⁻¹": 1270}, "notes_on_the_results": {"notes": ["Optical vibrations at Γ in cm⁻¹, each with the element that has the largest share of its kinetic energy: 104 (×2, 57% K), 114 (97% F), 123 (×2, 64% F), 144 (×2, 57% F), 146 (100% F), 147 (66% K), 153 (50% K), 177 (×2, 84% F), 197 (66% F), 628 (100% F), 637 (100% F), 887 (×2, 99% H), 1219 (98% H), 1236 (×2, 97% H), 1270 (97% H). In a polar crystal these are the transverse frequencies.", "Each element's frequency in cm⁻¹, if one of its atoms moved in every primitive cell, all in step, with the other atoms held, as a root mean square over sites and directions: K 125, H 1122 and F 311. The root mean square of all the frequencies at Γ, with the three acoustic ones as zero, is 606 cm⁻¹."]}, "run_times": {"this_calculation": ["VASP, MS2 forces in one displaced cell for Γ phonons, 7 runs (8 atoms, 5×5×5 k-mesh): 39 s to 1.7 min each on 16 vCPUs (AMD EPYC), summing to 7.4 min."]}}